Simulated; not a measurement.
{"formula": "Mn15SnO24", "space_group": "R-3", "property": "band gap", "method": {"name": "HSE06, without phonons or spin–orbit coupling", "program": "dft", "known_error": "In our tests on 44 magnetic insulators of 3d metals, HSE06 missed the measured gap, mostly an edge of absorption, by 0.7 eV on average, and was usually too wide."}, "notes": ["The least direct gap is taken within one spin.", "HSE06's band edges were sought on its k-mesh, at points where the ground state's bands lie at or near their edges, and where its own levels pointed to a narrower gap. So a place that symmetry doesn't fix is usually taken from those bands, and is only rough.", "HSE06 can hold up moments and open a false gap in a compound that is really a metal, as many with one d electron or a mixed valence are.", "HSE06 with spin–orbit coupling isn't set up here for magnets.", "Spin–orbit coupling, which is left out, may change this gap.", "Coordinates of k are in the reciprocal axes of the conventional cell.", "The remaining notes are on the crystal's structure and ground state.", "r²SCAN+U can choose the wrong magnetic order, or give one to a crystal that really has none."], "caution": "The crystal's structure or ground state is in some doubt; see the notes after the results.", "values": {"band_gap_eV": 0.13, "gap_type": "indirect", "valence_top_at": "zone-boundary point k = (0.5, 0.5, 0)", "conduction_bottom_at": "near k = (0.42, −0.29, 0.58)", "least_direct_gap_eV": 0.19, "least_direct_gap_at": "zone-boundary point k = (0.5, 0.5, 0)", "band_gap_with_spin_orbit_eV": null, "sizes_of_the_largest_moments_within_atomic_spheres_μB": {"Mn": 3.46}}, "structure": {"cell": {"a": 13.439, "c": 8.306}, "sites": [["Mn", "9d", 0.5, 0, 0.5], ["Mn", "18f", 0.0117, 0.2418, 0.5246], ["Mn", "18f", 0.0716, 0.8929, 0.1396], ["Sn", "3b", 0, 0, 0.5], ["O", "18f", 0.0047, 0.2732, 0.7942], ["O", "18f", 0.025, 0.5343, 0.2521], ["O", "18f", 0.0531, 0.8824, 0.9023], ["O", "18f", 0.066, 0.9162, 0.3697]], "relaxed_in": "r²SCAN+U (U = 1.7 eV on Mn)", "starting_structure": "a guess, made by putting other elements into another crystal's structure, and relaxing or resizing it with learned potentials"}, "ground_state": {"method": "r²SCAN+U", "program": "dft", "energy_above_hull_meV_per_atom": 10, "band_gap_eV": 0.0, "band_gap_with_spin_orbit_eV": 0.0, "magnetic_order": "ferromagnetic", "kind_of_order_is_decided_in_this_method": false}, "notes_on_the_results": {"notes": ["Both edges belong to the majority spin.", "The remaining notes are on the crystal's structure and ground state.", "The crystal comes out as a metal with its U, which suits insulators: a U favours moments, and an order of charges or orbitals that would open a gap can be missed."]}, "run_times": {"this_property": ["HSE06 single point with band energies, 3 runs (40 atoms, 32 k-points, spin-polarised): from 86 s (bands at 1 k-point) to 2.3 min (bands at 7 k-points) on 32 vCPUs (AMD EPYC), summing to 5.8 min.", "PBEsol+U single point, 2 runs (40 atoms, 2×2×2 k-mesh, spin-polarised): 15 to 16 s each on 4 vCPUs (Intel Xeon).", "PBEsol+U search for the lowest filling of the orbitals (40 atoms, 2×2×2 k-mesh, spin-polarised, light settings): 39 s on 4 vCPUs (Intel Xeon).", "Together these used 3.2 vCPU-hours."]}}